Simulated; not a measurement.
{"formula": "Sr4Mn3O10", "space_group": "I4/mmm", "property": "effective masses", "method": {"name": "r²SCAN+U without spin–orbit coupling or phonons, as the bare bands' conductivity masses, averaged over each edge's carriers at 300 K", "program": "The DFT code and BoltzTraP2 26.3.1", "known_error": "We have no test on magnets, whose masses depend strongly on the functional and the U."}, "notes": ["A carrier's mass is the harmonic mean over directions.", "The distance to the next band is the least at one k-point, among the states within 0.1 eV of the edge.", "The moments are held in their order, which a real crystal may have lost at 300 K. Another order, even of nearly the same energy, can halve or double a heavy mass.", "Values are capped at 50 mₑ. A heavier mass is only rough, and the interpolation's noise can make it far too light.", "These masses can depend strongly on the U, and with the same U two codes differed by a quarter in one of our tests. Real carriers in such a crystal may hop as small polarons, which are left out.", "The remaining notes are on the crystal's structure and ground state.", "In our tests on oxides, the gap in r²SCAN with a U missed measured ones by 0.5 eV on average, and was about as often too wide as too narrow.", "r²SCAN+U can choose the wrong magnetic order, or give one to a crystal that really has none."], "caution": "Some of these results are doubtful; see the notes after them.", "values": {"electron_mass_mₑ": 0.41, "electron_masses_by_direction_mₑ": {"in the ab plane": 0.28, "along c": "over 50"}, "electron_density_of_states_mass_mₑ": 1.4, "effective_density_of_conduction_states_at_300_K_per_cm3": 4e+19, "distance_to_the_next_conduction_band_of_its_spin_eV": 0.0, "hole_mass_mₑ": 1.7, "hole_masses_by_direction_mₑ": {"in the ab plane": 1.1, "along c": "over 50"}, "hole_density_of_states_mass_mₑ": 2.3, "effective_density_of_valence_states_at_300_K_per_cm3": 8.8e+19, "distance_to_the_next_valence_band_of_its_spin_eV": 0.02}, "structure": {"cell": {"a": 3.797, "c": 27.673}, "sites": [["Sr", "4e", 0, 0, 0.2984], ["Sr", "4e", 0, 0, 0.4321], ["Mn", "2a", 0, 0, 0], ["Mn", "4e", 0, 0, 0.1389], ["O", "4c", 0, 0.5, 0], ["O", "4e", 0, 0, 0.0688], ["O", "4e", 0, 0, 0.2076], ["O", "8g", 0, 0.5, 0.1383]], "relaxed_in": "r²SCAN+U (U = 1.7 eV on Mn)", "starting_structure": "a calculated one from the Alexandria database"}, "ground_state": {"method": "r²SCAN+U", "program": "dft", "energy_above_hull_meV_per_atom": 20, "magnetic_order": "antiferromagnetic"}, "notes_on_the_results": {"notes": ["Electrons: 0.28 mₑ in the ab plane and 15000 along c, with a harmonic mean of 0.41. Their density-of-states mass, with all bands and valleys, is 1.37 mₑ. Two bands of one spin meet at the edge, to within 5 meV.", "Holes: 1.11 mₑ in the ab plane and over 52 along c, with a harmonic mean of 1.65. Their density-of-states mass, with all bands and valleys, is 2.31 mₑ. At the edge's own wavevector, the next band of its spin lies 0.09 eV lower. Among the states within 0.1 eV of the edge, that vertical distance falls to about 0.02 eV.", "The gap of these bands, 0.82 eV, is well under HSE06's, 1.94, but HSE06 can overstate the gaps of such compounds, so either may be the nearer.", "The magnetic cell is twice as large as the crystal's primitive cell. That folds the bands, so the next band can be the same one, brought from another wavevector.", "The remaining notes are on the crystal's structure and ground state.", "Another structure of this formula, a measured one (COD 1519040) in space group Cmce, lies 15 meV per atom below the crystal."]}, "run_times": {"this_property": ["r²SCAN+U single point with band energies, 7 runs (34 atoms, 100 k-points, spin-polarised): from 19 s (bands at 2 k-points) to 2.7 min (bands at 320 k-points) on 16 vCPUs (AMD EPYC), summing to 10 min.", "BoltzTraP2, band interpolation and Boltzmann transport (34 atoms, 24 bands, 691 irreducible k-points): 22 s on 4 vCPUs (AMD EPYC).", "Together these used 2.7 vCPU-hours."]}}